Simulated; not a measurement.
{"formula": "Ti2TaCo", "space_group": "P4/mmm", "property": "plasma frequency and Fermi velocity", "method": {"name": "r²SCAN", "program": "The DFT code and BoltzTraP2 26.3.1", "known_error": "In our tests on 28 metals, its plasma frequencies missed the measured ones by 13% in the median and were mostly too high, most of all in the magnets Fe and FeSn, at 1.7 and 2.6 times the measured."}, "notes": ["BoltzTraP2 interpolated the bands from 312 irreducible k-points. The sums over the Fermi surface are at 300 K, without spin–orbit coupling. The plasma frequency is Drude's, unscreened. All electrons are taken to have one mean free path λ, which isn't calculated. Correlations that make electrons heavier are left out.", "These are the figures of the magnetic order that is given, and can change much with that order.", "The remaining notes are on the crystal's structure and ground state.", "r²SCAN puts the magnetic metals Cr, Fe and Co too low in energy beside many of their compounds, so one that has been made can seem unstable, most of all where that element is among its competing phases.", "r²SCAN can give a metal moments that are too large, or that the real one lacks, and can choose the wrong order."], "caution": "The crystal's structure or ground state is in some doubt; see the notes after the results.", "values": {"plasma_frequency_eV": 4.09, "rms_fermi_velocity_1e5_m_per_s": 3.42, "resistivity_times_mean_free_path_1e-16_ohm_m2": 11.4, "lowest_plasma_frequency_eV": 2.88, "highest_plasma_frequency_eV": 4.57, "resistivity_times_mean_free_path_along_best_axis_1e-16_ohm_m2": 9.26, "resistivity_times_mean_free_path_along_worst_axis_1e-16_ohm_m2": 21.5, "spin_polarisation_of_current_percent": -17}, "structure": {"cell": {"a": 2.979, "c": 6.966}, "sites": [["Ti", "2g", 0, 0, 0.2838], ["Ta", "1c", 0.5, 0.5, 0], ["Co", "1d", 0.5, 0.5, 0.5]], "relaxed_in": "r²SCAN", "starting_structure": "a calculated one from the Alexandria database"}, "ground_state": {"method": "r²SCAN", "program": "dft", "energy_above_hull_meV_per_atom": 41, "magnetic_order": "ferromagnetic", "kind_of_order_is_decided_in_this_method": false}, "notes_on_the_results": {"notes": ["The plasma frequency is 4.57 eV in the ab plane and 2.88 along c, with a root mean square of 4.09.", "The resistivity times λ is 9.26 × 10⁻¹⁶ Ω m² in the ab plane and 21.5 along c, with a harmonic mean of 11.4.", "The mean plasma frequency is 2.63 eV for the majority spin and 3.13 eV for the minority spin, which add in squares. In these sums the two spins have 0.36 and 0.48 states per eV and atom, with root-mean-square velocities of 3.36 and 3.47 × 10⁵ m/s. With one relaxation time, the current's spin polarisation is 17%, in favour of the minority spin.", "The remaining notes are on the crystal's structure and ground state.", "The magnetic order is undecided, since the lowest states are too close to rank with confidence."]}, "run_times": {"this_property": ["r²SCAN single point with band energies, 3 runs (4 atoms, 3,872 k-points, spin-polarised): from 14 s (bands at 126 k-points) to 14 s (bands at 320 k-points) on 16 vCPUs (AMD EPYC), summing to 42 s.", "BoltzTraP2, band interpolation and Boltzmann transport, 2 runs (4 atoms, 10 bands): 7 s (126 irreducible k-points) and 12 s (312 irreducible k-points) on 4 vCPUs (AMD EPYC).", "Together these used 12 vCPU-minutes."]}}